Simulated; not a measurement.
{"formula": "RbPbIF2", "space_group": "Cmcm", "property": "Bader charges", "method": {"name": "r²SCAN, with Bader's analysis of the density", "program": "our DFT code", "known_error": "In our tests on over 100 crystals, our DFT code's and VASP's mean charges of an element differed by 0.01 e in the median, and by about 0.3 e at most, in perchlorates, where our DFT code's match a calculation with all the electrons."}, "notes": ["A Bader charge is not an oxidation state: in a salt it's usually smaller, and in an alloy it also counts how the atoms share the space.", "Our own script averages the atoms' charges, and gives any maximum of the density on a bond between two like atoms of a non-metal or metalloid to those atoms.", "The values leave out spin–orbit coupling.", "The remaining notes are on the crystal's structure and ground state.", "Without spin–orbit coupling, the gap in r²SCAN of a halide of Tl or Pb is typically about 10% too narrow.", "With spin–orbit coupling a gap in r²SCAN is usually too narrow, so it needn't be nearer the real one than the gap without."], "structure": {"cell": {"a": 6.468, "b": 13.641, "c": 6.054}, "sites": [["Rb", "4c", 0, 0.1015, 0.25], ["Pb", "4c", 0, 0.4087, 0.25], ["I", "4c", 0, 0.7539, 0.25], ["F", "8e", 0.2932, 0, 0]], "relaxed_in": "r²SCAN", "starting_structure": "a calculated one from the Open Quantum Materials Database"}, "values": {"mean_charges_e": {"Rb": 0.86, "Pb": 1.47, "I": -0.73, "F": -0.8}, "mean_basin_volumes_Å3": {"Rb": 25.9, "Pb": 24.9, "I": 51.3, "F": 15.7}}, "ground_state": {"method": "r²SCAN", "program": "our DFT code", "energy_above_hull_meV_per_atom": 0, "magnetic_order": "none"}, "run_times": {"this_property": ["Our DFT code, r²SCAN single point with Bader charges (10 atoms, 144 k-points): 27 s on 4 vCPUs (Intel Xeon)."]}}